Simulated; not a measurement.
{"formula": "MgZrRuSn", "space_group": "F-43m", "property": "Mössbauer parameters", "of": {"nucleus": "99Ru"}, "method": {"name": "r²SCAN", "program": "dft", "known_error": "In our tests its isomer shifts missed 11 measured ones by 0.06 mm/s on average, of a range of 1.9."}, "notes": ["The parameters are for atoms at rest. Velocities are for the γ ray of 89.4 keV.", "The isomer shift is against Ru metal, from the density at the nucleus by a straight line that is fitted to the measured shifts of 11 sites. Four of those are complex ions, which we calculated in salts of our own choice.", "The values leave out spin–orbit coupling.", "The remaining notes are on the crystal's structure and ground state.", "In an intermetallic compound, boride, carbide or silicide of a transition metal, the gap in r²SCAN can be too wide as well as too narrow."], "values": {"sites": {"Ru": {"isomer_shift_mm_per_s": -0.41, "quadrupole_coupling_mm_per_s": 0}}}, "structure": {"cell": {"a": 6.58}, "sites": [["Mg", "4a", 0, 0, 0], ["Zr", "4c", 0.25, 0.25, 0.25], ["Ru", "4b", 0.5, 0.5, 0.5], ["Sn", "4d", 0.75, 0.75, 0.75]], "relaxed_in": "r²SCAN", "starting_structure": "a calculated one from the Open Quantum Materials Database"}, "ground_state": {"method": "r²SCAN", "program": "dft", "energy_above_hull_meV_per_atom": 111, "magnetic_order": "none"}, "notes_on_the_results": {"notes": ["By Löwdin's projections, Ru's d orbitals hold 7.61 electrons. These counts move charge from anions to cations, so they compare only between sites with like neighbours, and to about 0.03 electron."]}, "run_times": {"this_property": ["r²SCAN single point with electric field gradients (4 atoms, 8×8×8 k-mesh): 6 s on 4 vCPUs (AMD EPYC).", "r²SCAN single point (4 atoms, 8×8×8 k-mesh): 6 s on 4 vCPUs (AMD EPYC).", "Together these used 48 vCPU-seconds."]}}